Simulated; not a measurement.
{"material": "Ir₂Si on CdSe(0001)", "family": "metallic compounds on III–V and II–VI semiconductors", "design": {"semiconductor": "CdSe", "face": "(0001)", "contact": "Ir2Si"}, "name": "Ir₂Si on CdSe(0001)", "semiconductor": "CdSe", "semiconductor_face": "(0001)", "contact": "Ir2Si", "contact_structure": "Co₂Si type", "contact_space_group": "Pnma", "spin": "none, so any magnetic order is left out", "terminating_element": null, "segregated_element": null, "method": "Periodic cells of alternating semiconductor and contact, each with two interfaces and its own orientation of the contact, which takes the strain. The learned potential PET-MAD chose each cell's endings and arrangement. Our DFT code then relaxed all but the semiconductor's middle in r²SCAN (PAW, 480 eV). A barrier joins r²SCAN's Fermi level to the bulk's HSE06 band edges through the electrostatic potential in that middle, with spin–orbit coupling in the valence edge. It is the named face's, and the interface energy is the mean of that face's and the opposite one's. The interface energy is against the bulk semiconductor and the strained contact, whose strain energy is the learned potential's, at the chemical potentials given, which are in the middle of any range that is left free, and against the pure element for any added atoms. That with no reservoir has each cell at the potentials that favour it least, of those that the two crystals allow. A relaxation has settled once its forces are under 0.12 eV/Å and the next step promises under 0.03 eV, or once they are under 0.35 eV/Å and two steps have gained under 0.03 eV.", "check_against_measurements": {"summary": "This method failed its comparison with measurements on such contacts. Against 47 published barriers of cleanly laid contacts on III–V crystals, nearly all pure metals and two on an antimony-covered face, it was 0.30 eV off (root mean square), and 0.19 eV too low on average. The difference between two contacts on one crystal was 0.22 eV off, which is worse than the 0.17 eV of predicting none, though the difference between two semiconductors under one metal did beat that. These compounds, the ordered alloys and interface energies are unchecked. So these values are this method's, and aren't known to be a real contact's.", "properties": {}}, "notes": ["with one cell, the barrier is that of the arrangement found, and another search could give a different one", "on this polar face the barrier is rough, as the potential's slope in the semiconductor's middle is followed in a straight line to the face", "every interface is clean and at 0 K; the search lets the outer 3 to 4 Å of each crystal mix, which for a reactive metal can take up most or all of the contact, as that may be only 11 Å thick", "the search is short and can miss the lowest arrangement, and the barriers have no image lowering or band bending", "the k-mesh is shifted to leave out the zone's centre, so states at a band's very edge aren't sampled; a negative barrier means that the Fermi level lies in the band, and its size is rough", "VASP supplied the band edges' small steps from the k-mesh to the true extrema, and the spin–orbit shift", "the search could add or remove outer atoms, so the element that meets the contact needn't be the one that usually ends this face", "the comparison with measurements above has no II–VI crystal; in a separate one, electron barriers on ZnS, ZnTe and CdTe were nearly 0.4 eV too low"], "caution": "Some of these results are doubtful; see the notes after them.", "electron_barrier_eV": 0.5, "hole_barrier_eV": 0.91, "hse06_band_gap_eV": 1.41, "interface_energy_J_per_m2": 0.95, "interface_energy_with_no_reservoir_J_per_m2": 1.69, "values_are": "means over the cells", "cells_without_a_result": 0, "barrier_standard_error_eV": 0.14, "barrier_standard_error_is": "from the 0.14 eV by which such a contact's cells usually scatter", "chemical_potentials_against_the_elements_eV": {"Cd": -0.76, "Se": -0.76, "Ir": -0.37, "Si": -0.74}, "cells": [{"contact_face": "(001)", "contact_strains_percent": [2.9, -5.5], "area_angstrom2": 81.8, "formula": "Cd35Ir54Se40Si32", "electron_barrier_eV": 0.5, "hole_barrier_eV": 0.91, "interface_energy_J_per_m2": 0.95, "rough_electron_barrier_at_the_opposite_face_eV": -0.35, "k_mesh": [4, 4, 1], "largest_force_eV_per_angstrom": 0.047, "relaxation_settled": true, "thickest_mixed_layer_angstrom": 0.0, "contact_atoms": 86, "contact_atoms_over_3.6_angstrom_from_the_semiconductors": 72, "structure_from_the_learned_potential": {"lattice_angstrom": [[0.0, 7.528, 0.0], [-10.865, -3.764, 0.0], [2.602, -0.205, 41.523]], "species": ["Ir", "Ir", "Ir", "Ir", "Ir", "Ir", "Ir", "Ir", "Si", "Si", "Si", "Si", "Ir", "Ir", "Ir", "Ir", "Ir", "Ir", "Si", "Si", "Si", "Si", "Se", "Se", "Se", "Se", "Se", "Cd", "Cd", "Cd", "Cd", "Cd", "Se", "Se", "Se", "Se", "Se", "Cd", "Cd", "Cd", "Cd", "Cd", "Se", "Se", "Se", "Se", "Se", "Cd", "Cd", "Cd", "Cd", "Cd", "Se", "Se", "Se", "Se", "Se", "Cd", "Cd", "Cd", "Cd", "Cd", "Se", "Se", "Se", "Se", "Se", "Cd", "Cd", "Cd", "Cd", "Cd", "Se", "Se", "Se", "Se", "Se", "Cd", "Cd", "Cd", "Cd", "Cd", "Se", "Se", "Se", "Se", "Se", "Cd", "Cd", "Cd", "Cd", "Cd", "Se", "Se", "Se", "Se", "Se", "Si", "Si", "Si", "Si", "Ir", "Ir", "Ir", "Ir", "Ir", "Ir", "Ir", "Ir", "Si", "Si", "Si", "Si", "Ir", "Ir", "Ir", "Ir", "Ir", "Ir", "Ir", "Ir", "Si", "Si", "Si", "Si", "Ir", "Ir", "Ir", "Ir", "Ir", "Ir", "Ir", "Ir", "Si", "Si", "Si", "Si", "Ir", "Ir", "Ir", "Ir", "Ir", "Ir", "Ir", "Ir", "Si", "Si", "Si", "Si", "Ir", "Ir", "Ir", "Ir", "Ir", "Ir", "Ir", "Ir", "Si", "Si", "Si", "Si"], "cartesian_positions_angstrom": [[-0.821, 2.506, -18.038], [-6.214, 2.504, -18.054], [-6.265, -1.259, -18.06], [-0.796, 6.267, -18.017], [-3.504, 6.268, -17.5], [-8.939, -1.261, -17.481], [-8.849, 2.506, -17.196], [-3.431, 2.504, -17.172], [-7.54, 0.667, -16.637], [-2.058, 0.689, -16.637], [-2.057, 4.322, -16.644], [-7.541, 4.349, -16.641], [-10.568, -3.073, -16.277], [-10.567, 0.553, -16.277], [-5.208, 4.43, -16.266], [-5.205, 0.58, -16.262], [-1.714, 6.271, -15.348], [-7.28, -1.249, -15.308], [-4.167, -1.267, -15.238], [-4.789, 2.507, -15.121], [-10.068, 2.502, -15.073], [-9.667, -1.263, -15.048], [-8.815, 2.52, -12.99], [-6.622, -1.162, -12.905], [-2.018, 6.374, -12.836], [-4.291, 2.551, -12.799], [-10.724, -1.232, -12.789], [-6.568, 3.861, -12.098], [-4.328, -0.052, -12.03], [-2.04, 3.88, -12.016], [-8.68, 0.109, -11.782], [-10.783, -3.675, -11.759], [-6.519, 3.759, -9.415], [-4.355, -0.013, -9.362], [-2.195, 3.756, -9.355], [-8.67, 0.036, -9.183], [-10.873, 3.781, -9.169], [-10.89, -1.198, -8.391], [-6.488, -1.293, -8.403], [-8.65, 2.564, -8.377], [-2.214, 6.246, -8.4], [-4.369, 2.493, -8.414], [-10.865, -1.255, -5.757], [-6.519, -1.255, -5.757], [-8.692, 2.509, -5.757], [-2.173, 6.273, -5.757], [-4.346, 2.509, -5.757], [-8.692, 0.0, -4.877], [-4.346, 0.0, -4.877], [-6.519, 3.764, -4.877], [0.0, 0.0, -4.877], [-2.173, 3.764, -4.877], [-8.692, 0.0, -2.212], [-4.346, 0.0, -2.212], [-6.519, 3.764, -2.212], [0.0, 0.0, -2.212], [-2.173, 3.764, -2.212], [-10.865, -1.255, -1.332], [-6.519, -1.255, -1.332], [-8.692, 2.509, -1.332], [-2.173, 6.273, -1.332], [-4.346, 2.509, -1.332], [-10.865, -1.255, 1.332], [-6.519, -1.255, 1.332], [-8.692, 2.509, 1.332], [-2.173, 6.273, 1.332], [-4.346, 2.509, 1.332], [-8.692, 0.0, 2.212], [-4.346, 0.0, 2.212], [-6.519, 3.764, 2.212], [0.0, 0.0, 2.212], [-2.173, 3.764, 2.212], [-8.692, 0.0, 4.877], [-4.346, 0.0, 4.877], [-6.519, 3.764, 4.877], [0.0, 0.0, 4.877], [-2.173, 3.764, 4.877], [-10.865, -1.255, 5.757], [-6.519, -1.255, 5.757], [-8.692, 2.509, 5.757], [-2.173, 6.273, 5.757], [-4.346, 2.509, 5.757], [-10.872, -1.163, 8.499], [-6.439, -1.186, 8.494], [-8.71, 2.521, 8.396], [-2.14, 6.288, 8.357], [-4.407, 2.545, 8.377], [-4.218, 0.095, 9.368], [-10.856, -3.669, 9.252], [-6.584, 3.859, 9.334], [-2.27, 3.804, 9.35], [-8.632, 0.085, 9.482], [-6.552, 2.065, 11.342], [-0.056, 5.871, 11.368], [-3.36, 5.993, 11.574], [-8.543, -1.644, 11.612], [-2.909, 2.221, 11.627], [-4.873, 2.306, 13.008], [-4.84, -1.468, 13.258], [-10.084, -1.459, 13.315], [-9.743, 2.33, 13.318], [-1.61, 6.056, 13.333], [-1.55, 2.297, 13.568], [-7.136, -1.451, 13.622], [-7.397, 2.288, 13.66], [-5.292, 4.106, 14.494], [-5.27, 0.492, 14.505], [-10.714, -3.409, 14.575], [-10.693, 0.487, 14.574], [-2.284, 0.399, 14.745], [-2.254, 4.201, 14.762], [-7.695, 4.214, 14.958], [-7.689, 0.391, 14.98], [-3.568, 6.057, 15.42], [-3.583, 2.308, 15.515], [-9.106, -1.467, 15.626], [-9.078, 2.307, 15.791], [-6.29, -1.464, 16.277], [-0.937, 2.304, 16.304], [-0.944, 6.061, 16.34], [-6.344, 2.298, 16.345], [-10.493, 0.418, 17.081], [-5.032, 4.182, 17.06], [-10.494, -3.345, 17.077], [-5.028, 0.417, 17.06], [-2.658, 4.183, 17.346], [-8.02, 4.218, 17.439], [-2.656, 0.418, 17.336], [-8.025, 0.38, 17.439], [-9.873, 2.3, 18.469], [-4.478, -1.464, 18.482], [-9.903, -1.466, 18.462], [-4.466, 2.299, 18.475], [-2.037, 6.066, 18.726], [-7.429, -1.464, 18.824], [-2.029, 2.299, 18.749], [-7.426, 2.3, 18.777], [-0.734, 4.196, 19.503], [-6.148, 4.175, 19.56], [-0.735, 0.402, 19.5], [-6.149, 0.424, 19.561], [-3.42, 4.195, 20.245], [-8.877, 4.189, 20.26], [-3.42, 0.405, 20.247], [-8.876, 0.411, 20.26], [-10.137, 2.3, 21.062], [-4.704, -1.464, 21.047], [-10.191, -1.465, 20.971], [-4.721, 2.299, 20.969], [-1.728, 6.064, 21.336], [-7.162, -1.465, 21.344], [-1.738, 2.298, 21.282], [-7.211, 2.3, 21.328], [-10.768, 0.376, 22.392], [-5.333, 4.133, 22.364], [-10.767, -3.307, 22.396], [-5.336, 0.464, 22.368], [-2.327, 4.17, 22.711], [-7.756, 4.178, 22.728], [-2.326, 0.43, 22.717], [-7.757, 0.422, 22.725]]}, "structure_relaxed_in_r2scan": {"lattice_angstrom": [[0.0, 7.528, 0.0], [-10.865, -3.764, 0.0], [2.591, -0.217, 41.51]], "species": ["Ir", "Ir", "Ir", "Ir", "Ir", "Ir", "Ir", "Ir", "Si", "Si", "Si", "Si", "Ir", "Ir", "Ir", "Ir", "Ir", "Ir", "Si", "Si", "Si", "Si", "Se", "Se", "Se", "Se", "Se", "Cd", "Cd", "Cd", "Cd", "Cd", "Se", "Se", "Se", "Se", "Se", "Cd", "Cd", "Cd", "Cd", "Cd", "Se", "Se", "Se", "Se", "Se", "Cd", "Cd", "Cd", "Cd", "Cd", "Se", "Se", "Se", "Se", "Se", "Cd", "Cd", "Cd", "Cd", "Cd", "Se", "Se", "Se", "Se", "Se", "Cd", "Cd", "Cd", "Cd", "Cd", "Se", "Se", "Se", "Se", "Se", "Cd", "Cd", "Cd", "Cd", "Cd", "Se", "Se", "Se", "Se", "Se", "Cd", "Cd", "Cd", "Cd", "Cd", "Se", "Se", "Se", "Se", "Se", "Si", "Si", "Si", "Si", "Ir", "Ir", "Ir", "Ir", "Ir", "Ir", "Ir", "Ir", "Si", "Si", "Si", "Si", "Ir", "Ir", "Ir", "Ir", "Ir", "Ir", "Ir", "Ir", "Si", "Si", "Si", "Si", "Ir", "Ir", "Ir", "Ir", "Ir", "Ir", "Ir", "Ir", "Si", "Si", "Si", "Si", "Ir", "Ir", "Ir", "Ir", "Ir", "Ir", "Ir", "Ir", "Si", "Si", "Si", "Si", "Ir", "Ir", "Ir", "Ir", "Ir", "Ir", "Ir", "Ir", "Si", "Si", "Si", "Si"], "cartesian_positions_angstrom": [[-0.785, 2.506, -18.057], [-6.183, 2.502, -18.093], [-6.253, -1.258, -18.073], [-0.772, 6.266, -18.054], [-3.495, 6.275, -17.471], [-8.93, -1.258, -17.454], [-8.802, 2.51, -17.173], [-3.417, 2.512, -17.153], [-7.513, 0.672, -16.588], [-2.033, 0.705, -16.602], [-2.029, 4.315, -16.602], [-7.522, 4.355, -16.583], [-10.554, -3.091, -16.28], [-10.552, 0.572, -16.279], [-5.197, 4.427, -16.26], [-5.186, 0.586, -16.255], [-1.686, 6.279, -15.35], [-7.274, -1.243, -15.263], [-4.185, -1.268, -15.226], [-4.783, 2.51, -15.111], [-10.062, 2.501, -15.059], [-9.688, -1.262, -15.077], [-8.832, 2.514, -12.968], [-6.679, -1.172, -12.852], [-2.036, 6.366, -12.853], [-4.321, 2.532, -12.786], [-10.754, -1.24, -12.794], [-6.586, 3.848, -12.094], [-4.365, -0.086, -12.079], [-2.064, 3.864, -12.042], [-8.743, 0.106, -11.776], [-10.802, -3.669, -11.776], [-6.523, 3.755, -9.398], [-4.357, -0.016, -9.38], [-2.205, 3.757, -9.36], [-8.684, 0.032, -9.169], [-10.884, 3.776, -9.172], [-10.908, -1.204, -8.4], [-6.488, -1.288, -8.416], [-8.66, 2.565, -8.386], [-2.226, 6.246, -8.41], [-4.369, 2.482, -8.43], [-10.865, -1.255, -5.757], [-6.519, -1.255, -5.757], [-8.692, 2.509, -5.757], [-2.173, 6.273, -5.757], [-4.346, 2.509, -5.757], [-8.692, 0.0, -4.877], [-4.346, 0.0, -4.877], [-6.519, 3.764, -4.877], [0.0, 0.0, -4.877], [-2.173, 3.764, -4.877], [-8.692, 0.0, -2.212], [-4.346, 0.0, -2.212], [-6.519, 3.764, -2.212], [0.0, 0.0, -2.212], [-2.173, 3.764, -2.212], [-10.865, -1.255, -1.332], [-6.519, -1.255, -1.332], [-8.692, 2.509, -1.332], [-2.173, 6.273, -1.332], [-4.346, 2.509, -1.332], [-10.865, -1.255, 1.332], [-6.519, -1.255, 1.332], [-8.692, 2.509, 1.332], [-2.173, 6.273, 1.332], [-4.346, 2.509, 1.332], [-8.692, 0.0, 2.212], [-4.346, 0.0, 2.212], [-6.519, 3.764, 2.212], [0.0, 0.0, 2.212], [-2.173, 3.764, 2.212], [-8.692, 0.0, 4.877], [-4.346, 0.0, 4.877], [-6.519, 3.764, 4.877], [0.0, 0.0, 4.877], [-2.173, 3.764, 4.877], [-10.865, -1.255, 5.757], [-6.519, -1.255, 5.757], [-8.692, 2.509, 5.757], [-2.173, 6.273, 5.757], [-4.346, 2.509, 5.757], [-10.857, -1.132, 8.498], [-6.442, -1.161, 8.486], [-8.711, 2.57, 8.374], [-2.152, 6.339, 8.354], [-4.387, 2.596, 8.369], [-4.251, 0.148, 9.396], [-10.859, -3.644, 9.254], [-6.574, 3.883, 9.346], [-2.241, 3.852, 9.354], [-8.61, 0.147, 9.478], [-6.576, 2.042, 11.308], [-0.034, 5.868, 11.366], [-3.37, 5.993, 11.561], [-8.56, -1.623, 11.609], [-2.907, 2.226, 11.629], [-4.874, 2.284, 13.004], [-4.853, -1.478, 13.235], [-10.099, -1.47, 13.317], [-9.743, 2.298, 13.344], [-1.6, 6.048, 13.321], [-1.566, 2.277, 13.582], [-7.143, -1.474, 13.6], [-7.375, 2.275, 13.652], [-5.312, 4.107, 14.475], [-5.297, 0.467, 14.487], [-10.744, -3.424, 14.589], [-10.744, 0.475, 14.592], [-2.277, 0.388, 14.808], [-2.268, 4.189, 14.8], [-7.69, 4.199, 14.963], [-7.683, 0.378, 14.975], [-3.585, 6.048, 15.417], [-3.621, 2.299, 15.517], [-9.118, -1.473, 15.601], [-9.115, 2.293, 15.754], [-6.296, -1.48, 16.303], [-0.924, 2.283, 16.321], [-0.936, 6.053, 16.394], [-6.338, 2.286, 16.365], [-10.467, 0.402, 17.078], [-5.012, 4.172, 17.022], [-10.462, -3.352, 17.08], [-5.02, 0.404, 17.03], [-2.66, 4.159, 17.335], [-8.048, 4.194, 17.412], [-2.672, 0.418, 17.331], [-8.05, 0.381, 17.413], [-9.87, 2.291, 18.514], [-4.45, -1.474, 18.487], [-9.894, -1.471, 18.498], [-4.463, 2.295, 18.499], [-2.05, 6.054, 18.744], [-7.459, -1.474, 18.808], [-2.044, 2.288, 18.757], [-7.444, 2.29, 18.779], [-0.742, 4.181, 19.494], [-6.152, 4.18, 19.524], [-0.742, 0.399, 19.493], [-6.15, 0.403, 19.522], [-3.434, 4.175, 20.265], [-8.867, 4.178, 20.286], [-3.431, 0.408, 20.262], [-8.871, 0.405, 20.285], [-10.16, 2.289, 21.053], [-4.732, -1.472, 21.02], [-10.196, -1.473, 20.977], [-4.751, 2.289, 20.974], [-1.723, 6.057, 21.302], [-7.15, -1.471, 21.314], [-1.738, 2.291, 21.263], [-7.182, 2.292, 21.285], [-10.778, 0.362, 22.413], [-5.334, 4.131, 22.399], [-10.77, -3.312, 22.409], [-5.337, 0.448, 22.4], [-2.295, 4.17, 22.745], [-7.723, 4.161, 22.738], [-2.29, 0.41, 22.745], [-7.721, 0.42, 22.739]]}}], "notes_on_the_results": {"notes": ["in cell 1 the two interfaces together are rich in the semiconductor's anions, as the search could choose among a face's endings and add atoms; a real contact with fewer to draw on could have another barrier", "the search could add or remove atoms at the chemical potentials given, as if from a reservoir, and the interface energy includes what that gained; had the two crystals been their only source, with pure elements left over, the same cells would give 1.69 J/m², or less if those elements reacted in turn", "the calculated gap is 0.2 to 0.4 eV narrower than the measured one"]}, "run_times": ["structure search with the learned potential PET-MAD, 2 runs (118 to 161 atoms): 776 to 836 s each on 16 vCPUs (Intel Xeon).", "r²SCAN relaxation in our DFT code (161 atoms): 365 s on 16 vCPUs (AMD EPYC).", "r²SCAN single point in our DFT code (161 atoms): 460 s on 60 vCPUs (AMD EPYC)."]}